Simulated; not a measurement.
{"formula": "CsHgBr3", "space_group": "P3_121", "property": "Seebeck coefficient against doping and temperature", "of": {"carriers": "holes"}, "method": {"name": "Boltzmann equation at a constant relaxation time, on HSE06's bands with spin–orbit coupling, as our own script fitted them to its levels and r²SCAN's", "program": "The DFT code and BoltzTraP2 26.3.1", "known_error": "In our only tests with gaps over 1 eV in r²SCAN, on three oxides and TiCoSb, whose gaps reach 2.2 eV, it fell short of all 14 measured coefficients, typically by a third. Our checks add no k-points between the lines that a note describes, so a value can occasionally be off by several times what they show, above all where many bands cross near an edge, as in a supercell."}, "notes": ["Each mass is that of one parabolic band with as many holes and the same conductivity or Seebeck coefficient.", "The values without an axis are for grains of all orientations side by side.", "While one sign of carrier conducts, the coefficient depends on how the relaxation time changes with energy, and not on its length. The second set of values has scattering in proportion to the density of states, which in doped crystals missed measurements by more, nearly always falling short, and sometimes had the wrong sign.", "The highest power factor is sought among the dopings of 10¹⁷ to 10²¹ per cm³ that give the coefficient the carriers' own sign, and leave the Fermi level within 0.5 eV of the gap.", "Doping only moves the Fermi level in the static crystal's bands, which is crude at 10²¹ per cm³. Phonon drag and polarons are left out, and whether the crystal can be so doped or so heated isn't calculated.", "The remaining notes are on the crystal's structure and ground state.", "The gap of a halide in r²SCAN+rVV10 is typically 25 to 35% too narrow, by our tests."], "structure": {"cell": {"a": 8, "c": 9.722}, "sites": [["Cs", "3a", 0.3018, 0, "1/3"], ["Hg", "3b", 0.3299, 0, "5/6"], ["Br", "3a", 0.7902, 0, "1/3"], ["Br", "6c", 0.2429, 0.7341, 0.0092]], "relaxed_in": "r²SCAN+rVV10", "starting_structure": "a calculated one from the Materials Cloud three-dimensional crystals database, as copied in the data set Massive Atomic Diversity"}, "values": {"net_doping_per_cm3": [1e+18, 1e+19, 1e+20, 1e+21], "seebeck_coefficient_microvolt_per_K": {"300 K": [580, 382, 192, 32], "600 K": [653, 455, 258, 64], "900 K": [691, 492, 294, 98]}, "seebeck_coefficient_with_scattering_by_density_of_states_microvolt_per_K": {"300 K": [522, 325, 134, -21], "600 K": [605, 407, 210, 28], "900 K": [653, 455, 258, 70]}, "seebeck_coefficient_by_axis_microvolt_per_K": {"a": {"300 K": [580, 383, 192, 33], "600 K": [654, 456, 258, 66], "900 K": [691, 492, 294, 97]}, "c": {"300 K": [578, 381, 192, 31], "600 K": [652, 454, 256, 61], "900 K": [691, 493, 295, 101]}}, "conductivity_over_relaxation_time_1e18_per_ohm_m_s": {"300 K": [0.023, 0.22, 2.1, 10], "600 K": [0.013, 0.13, 1.2, 7.3], "900 K": [0.0085, 0.084, 0.81, 5.5]}, "conductivity_over_relaxation_time_by_axis_1e18_per_ohm_m_s": {"a": {"300 K": [0.025, 0.24, 2.3, 11], "600 K": [0.014, 0.14, 1.3, 8.0], "900 K": [0.0093, 0.092, 0.89, 6.1]}, "c": {"300 K": [0.019, 0.19, 1.7, 8.8], "600 K": [0.011, 0.11, 0.99, 5.9], "900 K": [0.0069, 0.069, 0.66, 4.5]}}, "fermi_level_below_the_valence_band_top_eV": {"300 K": [-0.11, -0.05, 0.01, 0.12], "600 K": [-0.3, -0.18, -0.05, 0.1], "900 K": [-0.5, -0.32, -0.14, 0.07]}, "conductivity_mass_in_electron_masses": {"300 K": [1.2, 1.3, 1.4, 2.7], "600 K": [2.2, 2.2, 2.3, 3.9], "900 K": [3.3, 3.3, 3.5, 5.1]}, "seebeck_mass_in_electron_masses": {"300 K": [2.0, 2.0, 1.9, 1.1], "600 K": [1.7, 1.7, 1.7, 1.1], "900 K": [1.5, 1.5, 1.5, 1.2]}, "highest_power_factor_over_relaxation_time_1e10_W_per_m_K2_s": {"300 K": 7.8, "600 K": 9.1, "900 K": 8.9}, "doping_at_that_power_factor_per_cm3": {"300 K": 1e+20, "600 K": 2e+20, "900 K": 3e+20}, "seebeck_coefficient_at_that_power_factor_microvolt_per_K": {"300 K": 171, "600 K": 193, "900 K": 199}, "gap_of_these_bands_eV": 2.05}, "ground_state": {"method": "r²SCAN+rVV10", "program": "dft", "energy_above_hull_meV_per_atom": 0, "magnetic_order": "none"}, "notes_on_the_results": {"notes": ["The bands are r²SCAN's, corrected by a fit to HSE06's own levels at 33 k-points. Near the edges the fit misses a point that is left out of it by about 2 meV, on average.", "The bands have a gap of 2.05 eV, against a gap of 1.52 eV in r²SCAN with spin–orbit coupling.", "Within 0.3 eV of their top, the valence bands have maxima at M (3 valleys) and at K (2 valleys, 0.29 eV lower). Valleys with a barrier of under 15 meV between them count as one. Where two bands cross, the interpolation can make the crossing look like a valley.", "The sums count the calculated bands' states within 1.2 eV of the band edges, with BoltzTraP2's limit on the Fermi function's argument (fd._FD_XMAX) set to 60. For the second set, our script finds the mean squared velocity at each energy in bins of 0.005 meV, on up to eight randomly shifted k-meshes.", "BoltzTraP2 interpolated the bands from 230 k-points that symmetry leaves distinct, and misses further points near the edges by about 1 meV. The crystal's lattice planes lie up to 9.7 Å apart, so each k-point near a band edge was put on a line of 16 across the zone, at right angles to those planes. As a check, the sums were repeated with lines of half as many, and with a Fourier series that is smoother from one line to the next, each time with other random shifts. That changes the given tables of Seebeck coefficients and conductivities by 1% or less, with a coefficient's size taken as at least 86 μV/K and at most 500."]}, "run_times": {"this_property": ["r²SCAN single point, 2 runs (15 atoms): 13 s (18 k-points) and 31 s (100 k-points) on 4 vCPUs (AMD EPYC).", "r²SCAN single point with band energies (15 atoms, 18 k-points, bands at 45 k-points): 14 s on 16 vCPUs (AMD EPYC).", "r²SCAN single point with band energies (15 atoms, 18 k-points, bands at 21 k-points): 31 s on 4 vCPUs (AMD EPYC).", "r²SCAN+SOC single point with band energies, 4 runs (15 atoms, 18 k-points): from 13 s (bands at 3 k-points) to 2.1 min (bands at 83 k-points) on 16 vCPUs (AMD EPYC), summing to 3.3 min.", "Gaussian-process model of a hybrid's correction to the bands, 3 runs: 1 to 2 s each on 4 vCPUs (Intel Xeon), summing to 4 s.", "HSE06+SOC single point with band energies, 3 runs (15 atoms, 9 k-points, light settings): from 3.1 min (bands at 9 k-points) to 4.3 min (bands at 12 k-points) on 32 vCPUs (AMD EPYC), summing to 11 min.", "r²SCAN+SOC single point with band energies, 2 runs (15 atoms, 18 k-points, bands at 81 k-points): 2.6 to 6.0 min each on 16 vCPUs (Intel Xeon).", "BoltzTraP2, band interpolation and Boltzmann transport, 3 runs (15 atoms, 28 bands): from 15 s (230 irreducible k-points) to 20 s (158 irreducible k-points) on 4 vCPUs (AMD EPYC), summing to 54 s.", "BoltzTraP2, band interpolation and search for valleys (15 atoms, 28 bands, 74 irreducible k-points): 3 s on 4 vCPUs (AMD EPYC).", "Together these used 9.2 vCPU-hours."]}}